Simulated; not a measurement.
{"material": "P2₁/c Pt₅Se₄(001) on P-6m2 WC(10-11)", "family": "joints between two conductors", "design": {"substrate": "WC", "film": "Pt5Se4", "fit": 1}, "method": "One abrupt interface between two stoichiometric slabs in vacuum, at 0 K, with the film strained to the substrate. Indices are on the axes of each space group's standard setting. Each crystal was relaxed beforehand in r²SCAN+rVV10 in VASP. The learned potential PET-MAD ranked its faces and endings, and with D3 chose the arrangement, and but for magnetic metals and some other magnets set the film's thinning and inner displacements and each slab's far face, which DFT holds as they are. r²SCAN+rVV10 in our DFT code (PAW, 480 eV, dipole correction) relaxed up to 6 Å on each side of the interface, and the same atoms of each slab alone, for up to three pairs of endings. The values are those of the pair with the highest work of separation less the cost of its two cuts, which is the potential's less what the bare slabs gain in DFT.", "check_against_measurements": {"summary": "The works were compared with published values for 30 pairs. The 6 pairs of solid elements, whose values rest on estimated surface energies, were 0.27 J/m² off (root mean square), but the 24 of a metal on a carbide, nitride or boride, mostly measured as liquid drops and then raised by 28% (the median by which the solid metals' calculated surface energies exceed their liquids' measured surface tensions), were 1.3 J/m² too high on average, and their differences hardly beat predicting none (1.15 against 1.26 J/m²). The work functions of 41 faces, nearly all of elements, were 0.31 eV off, and 0.11 eV too low on average. Works between other compounds, and the distance, are unchecked. About a fifth of the library was added after this comparison: most of its magnets, ordered alloys and semimetals, every crystal of over 24 atoms, and those with Pr, Nd or a noble gas.", "properties": {"work of separation": {"bar": "missed, with an error in a change of 1.18 J/m², against a bar of 0.45 and 1.44 for predicting no change", "least_change_taken_as_resolved": "1.45 J/m²"}, "contact potential": {"bar": "missed, with an error in a change of 0.41 eV, against a bar of 0.30 and 0.82 for predicting no change", "least_change_taken_as_resolved": "0.45 eV"}}}, "warnings": ["Nothing tests how far the two crystals would react in time, or whether this interface could be grown. Other faces, endings or oxygen contents can give very different values."], "substrate": {"formula": "WC", "space_group": "P-6m2", "lattice_lengths_A": [2.905, 2.905, 2.833], "face": "(10-11)", "cells_in_the_ending": 1, "outer_planes_before_relaxing": "W, C at 0.3 Å, W at 1.9 Å, C at 2.2 Å", "on_the_relaxed_bare_face": "each element's outermost atom lies at a depth of 0.0 Å for W and 0.2 Å for C", "bare_work_function_eV": 4.21}, "film": {"formula": "Pt5Se4", "space_group": "P2_1/c", "lattice_lengths_A": [6.603, 4.636, 11.174], "face": "(001)", "cells_in_the_ending": 1, "outer_planes_before_relaxing": "Pt, Se₂ at 0.3 Å, Pt₃ at 1.9 Å", "on_the_relaxed_bare_face": "each element's outermost atom lies at a depth of 0.0 Å for Pt and 0.0 Å for Se", "note": "The lattice lengths are the unstrained crystal's, and the bare levels the strained film's.", "bare_work_function_eV": 5.18}, "fit": "3 cells of Pt₅Se₄(001) on 8 of WC(10-11), with [110] along [11-2-3], in 88.0 Å² and 193 atoms; the film is strained by +0.6% and −4.7% in the plane and +2.5% along its normal", "values": {"work_of_separation_J_per_m2": 2.64, "shortest_distance_across_A": 2.45, "contact_potential_eV": 0.97}, "standard_errors": {}, "definitions": {"work_of_separation_J_per_m2": "The energy to part the interface into two relaxed slabs, with the film still strained.", "shortest_distance_across_A": "The shortest distance between an atom of the substrate and one of the film.", "contact_potential_eV": "The film's work function less the substrate's, on the bare faces that join."}, "search": ["the learned potential PET-MAD, with D3's dispersion, relaxed 32 placings, and has a work of separation of 2.88 J/m² for this one", "WC ends, before relaxing and in one cell of its face, in W, C at 0.3 Å, W at 1.9 Å, C at 2.2 Å", "Pt₅Se₄ ends, before relaxing and in one cell of its face, in Pt, Se₂ at 0.3 Å, Pt₃ at 1.9 Å"], "other_endings": [], "bonding": "shortest distance across 2.45 Å (Pt–W, the film's atom first); contacts within 1.17 times their covalent radii and 0.7 Å of both atoms' shortest: Pt–W 5.7 per nm² at 2.45–2.89 Å, Se–W 9.1 per nm² at 2.58–2.83 Å", "structure": {"cell_A": [[-2.905, 7.577, 0.0], [-10.167, -3.789, 0.0], [0.0, 0.0, 43.2]], "symbols": "C W C W C W C W C W C W C W C W C W C W C W C W C W C W C W C W C W C W C W C W C W C W C W C W C W C W C W C W C W C W C W C W C W C W C W C W C W C W C W C W C W C W C W C W C W C W C W C W C W C W C W C W C W C W C W C W Pt Se Se Pt Pt Pt Se Se Pt Pt Se Se Pt Pt Pt Se Se Pt Pt Se Se Pt Pt Pt Se Se Pt Pt Se Se Pt Pt Pt Se Se Pt Pt Se Se Pt Pt Pt Se Se Pt Pt Se Se Pt Pt Pt Se Se Pt Pt Se Se Pt Pt Pt Se Se Pt Pt Se Se Pt Pt Pt Se Se Pt Pt Se Se Pt Pt Pt Se Se Pt", "substrate_atoms": 112, "positions_from_the_learned_potential_A": [[-4.36, -0.84, 7.34], [-8.71, 5.19, 7.62], [-7.26, 4.65, 9.18], [-4.36, -0.77, 9.47], [-5.81, -1.28, 11.08], [-7.26, 4.69, 11.38], [-8.71, 4.18, 12.96], [-5.81, -1.22, 13.27], [-7.26, 5.85, 14.85], [-8.71, 4.23, 15.15], [-5.81, -0.06, 16.72], [-7.26, 5.89, 17.07], [-8.72, 5.38, 18.58], [-10.15, 3.77, 18.9], [-5.81, 2.94, 7.34], [-7.26, 1.4, 7.62], [-5.81, 0.86, 9.18], [-5.81, 3.02, 9.47], [-7.26, 2.51, 11.08], [-5.81, 0.9, 11.38], [-7.26, 0.39, 12.96], [-7.26, 2.57, 13.27], [-5.81, 2.06, 14.85], [-7.26, 0.44, 15.16], [-7.26, 3.73, 16.71], [-5.81, 2.11, 17.08], [-7.27, 1.61, 18.61], [-8.71, -0.04, 18.99], [-4.36, 6.73, 7.34], [-5.81, 5.19, 7.62], [-4.36, 4.65, 9.18], [-4.36, 6.81, 9.47], [-5.81, 6.3, 11.08], [-4.36, 4.69, 11.38], [-5.81, 4.18, 12.96], [-5.81, 6.35, 13.27], [-4.36, 5.85, 14.85], [-5.81, 4.23, 15.16], [-2.91, -0.06, 16.74], [-4.36, 5.89, 17.09], [-5.81, 5.38, 18.62], [-7.24, 3.77, 18.86], [-2.91, 2.94, 7.34], [-4.36, 1.4, 7.62], [-2.91, 0.86, 9.18], [-2.91, 3.02, 9.47], [-4.36, 2.51, 11.08], [-2.9, 0.9, 11.38], [-4.36, 0.39, 12.96], [-4.36, 2.57, 13.27], [-2.91, 2.06, 14.85], [-4.36, 0.44, 15.16], [-4.35, 3.73, 16.75], [-2.91, 2.09, 17.08], [-4.36, 1.61, 18.6], [-5.84, -0.01, 18.88], [-11.62, 2.94, 7.34], [-2.9, 5.19, 7.62], [-11.62, 0.86, 9.18], [-11.62, 3.02, 9.47], [-2.91, 6.3, 11.08], [-11.62, 0.9, 11.38], [-2.9, 4.18, 12.96], [-2.9, 6.35, 13.27], [-11.62, 2.06, 14.85], [-2.91, 4.23, 15.16], [-2.91, 7.52, 16.72], [-11.62, 2.1, 17.07], [-2.9, 5.4, 18.59], [-4.32, 3.77, 18.96], [-10.17, -0.84, 7.34], [-1.45, 1.4, 7.62], [-10.17, -2.93, 9.18], [-10.17, -0.77, 9.47], [-1.45, 2.51, 11.08], [-10.17, -2.89, 11.38], [-1.45, 0.39, 12.96], [-1.45, 2.57, 13.27], [-10.17, -1.73, 14.85], [-1.45, 0.44, 15.16], [-1.46, 3.72, 16.72], [-10.16, -1.69, 17.08], [-1.45, 1.57, 18.6], [-2.94, -0.02, 18.95], [-8.72, 2.94, 7.34], [-10.17, 1.4, 7.62], [-8.72, 0.86, 9.18], [-8.72, 3.02, 9.47], [-10.17, 2.51, 11.08], [-8.71, 0.9, 11.38], [-10.17, 0.39, 12.96], [-10.17, 2.57, 13.27], [-8.72, 2.05, 14.85], [-10.17, 0.44, 15.16], [-10.17, 3.73, 16.71], [-8.71, 2.09, 17.08], [-10.16, 1.6, 18.59], [-11.6, -0.01, 18.88], [-7.26, -0.84, 7.34], [-8.71, -2.39, 7.62], [-10.17, 4.65, 9.18], [-7.26, -0.77, 9.47], [-8.72, -1.28, 11.08], [-10.17, 4.69, 11.38], [-11.62, 4.18, 12.96], [-8.71, -1.22, 13.27], [-7.27, -1.73, 14.85], [-11.62, 4.23, 15.15], [-8.72, -0.07, 16.76], [-7.27, -1.69, 17.07], [-8.72, -2.21, 18.62], [-2.92, 7.54, 18.88], [-5.59, -1.6, 35.86], [-7.96, -1.6, 35.85], [-8.53, 2.21, 35.75], [-10.99, 4.15, 34.17], [-8.42, 4.02, 34.1], [-5.84, 4.11, 34.19], [-5.38, -1.57, 32.61], [-5.98, 2.21, 32.61], [-8.33, 2.17, 32.24], [-6.9, -1.6, 30.52], [-5.35, 4.46, 30.21], [-8.93, 3.72, 30.18], [-8.58, -2.23, 28.58], [-5.2, -0.96, 28.57], [-7.16, 4.1, 28.55], [-6.81, -1.85, 26.96], [-7.97, 1.2, 26.92], [-8.84, 3.47, 26.61], [-7.39, -0.29, 24.89], [-7.34, 3.41, 24.54], [-10.34, 3.46, 24.45], [-7.49, 1.55, 22.93], [-7.34, -2.12, 22.98], [-7.67, 5.35, 23.0], [-7.23, -0.3, 21.25], [-7.83, 3.52, 21.31], [-10.21, 3.49, 21.31], [-10.91, 2.19, 35.86], [-3.12, 5.98, 35.85], [-10.95, -1.58, 35.75], [-3.24, 4.15, 34.17], [-10.84, 0.23, 34.1], [-8.26, 0.32, 34.19], [-10.71, 2.22, 32.61], [-8.4, -1.58, 32.61], [-10.76, -1.62, 32.24], [-12.22, 2.19, 30.52], [-7.77, 0.67, 30.21], [-11.35, -0.07, 30.18], [-3.74, 5.35, 28.58], [-10.53, 2.83, 28.57], [-9.58, 0.32, 28.55], [-12.13, 1.94, 26.96], [-10.39, -2.59, 26.92], [-11.26, -0.32, 26.61], [-12.69, 3.48, 24.9], [-9.75, -0.37, 24.52], [-2.62, 3.47, 24.52], [-9.92, -2.27, 22.97], [-2.5, 5.36, 23.02], [-10.1, 1.47, 22.93], [-12.6, 3.44, 21.4], [-10.23, -0.35, 21.16], [-2.53, 3.44, 21.14], [-3.17, 2.19, 35.86], [-5.54, 2.19, 35.85], [-6.11, 6.0, 35.75], [-5.66, 0.36, 34.17], [-3.09, 0.23, 34.1], [-0.51, 0.32, 34.19], [-2.96, 2.22, 32.61], [-3.56, 6.0, 32.61], [-5.91, 5.96, 32.24], [-4.48, 2.19, 30.52], [-10.19, -3.12, 30.21], [-3.6, -0.07, 30.18], [-6.16, 1.56, 28.58], [-2.78, 2.83, 28.57], [-1.83, 0.32, 28.55], [-4.38, 1.94, 26.96], [-5.54, 4.99, 26.92], [-3.52, -0.32, 26.61], [-4.98, 3.46, 24.92], [-1.99, -0.35, 24.59], [-5.04, -0.34, 24.51], [-5.07, 5.32, 23.02], [-4.91, 1.57, 23.02], [-2.34, 1.58, 23.03], [-4.87, 3.46, 21.44], [-2.43, -0.29, 21.39], [-4.77, -0.33, 21.14]], "relaxed_positions_A": [[-4.36, -0.84, 7.34], [-8.71, 5.19, 7.62], [-7.26, 4.65, 9.18], [-4.36, -0.77, 9.47], [-5.81, -1.28, 11.08], [-7.26, 4.69, 11.38], [-8.71, 4.18, 12.96], [-5.81, -1.22, 13.27], [-7.26, 5.85, 14.84], [-8.72, 4.23, 15.14], [-5.8, -0.04, 16.71], [-7.26, 5.9, 17.04], [-8.72, 5.39, 18.56], [-10.16, 3.8, 18.84], [-5.81, 2.94, 7.34], [-7.26, 1.4, 7.62], [-5.81, 0.86, 9.18], [-5.81, 3.02, 9.47], [-7.26, 2.51, 11.08], [-5.81, 0.9, 11.38], [-7.26, 0.39, 12.96], [-7.26, 2.57, 13.27], [-5.81, 2.06, 14.84], [-7.26, 0.45, 15.15], [-7.27, 3.74, 16.71], [-5.81, 2.12, 17.04], [-7.26, 1.63, 18.6], [-8.72, -0.01, 18.93], [-4.36, 6.73, 7.34], [-5.81, 5.19, 7.62], [-4.36, 4.65, 9.18], [-4.36, 6.81, 9.47], [-5.81, 6.3, 11.08], [-4.36, 4.69, 11.38], [-5.81, 4.18, 12.96], [-5.81, 6.35, 13.27], [-4.36, 5.85, 14.85], [-5.81, 4.24, 15.15], [-2.91, -0.05, 16.73], [-4.35, 5.9, 17.05], [-5.81, 5.39, 18.59], [-7.24, 3.81, 18.85], [-2.91, 2.94, 7.34], [-4.36, 1.4, 7.62], [-2.91, 0.86, 9.18], [-2.91, 3.02, 9.47], [-4.36, 2.51, 11.08], [-2.9, 0.9, 11.38], [-4.36, 0.39, 12.96], [-4.36, 2.57, 13.27], [-2.91, 2.06, 14.84], [-4.36, 0.45, 15.14], [-4.35, 3.74, 16.74], [-2.91, 2.11, 17.05], [-4.36, 1.63, 18.56], [-5.84, 0.01, 18.84], [-11.62, 2.94, 7.34], [-2.9, 5.19, 7.62], [-11.62, 0.86, 9.18], [-11.62, 3.02, 9.47], [-2.91, 6.3, 11.08], [-11.62, 0.9, 11.38], [-2.9, 4.18, 12.96], [-2.9, 6.35, 13.27], [-11.62, 2.06, 14.84], [-2.91, 4.24, 15.15], [-2.9, 7.53, 16.72], [-11.62, 2.11, 17.04], [-2.9, 5.42, 18.57], [-4.31, 3.79, 18.92], [-10.17, -0.84, 7.34], [-1.45, 1.4, 7.62], [-10.17, -2.93, 9.18], [-10.17, -0.77, 9.47], [-1.45, 2.51, 11.08], [-10.17, -2.89, 11.38], [-1.45, 0.39, 12.96], [-1.45, 2.57, 13.27], [-10.17, -1.72, 14.85], [-1.46, 0.45, 15.15], [-1.46, 3.74, 16.71], [-10.16, -1.68, 17.05], [-1.45, 1.58, 18.58], [-2.98, 0.01, 18.9], [-8.72, 2.94, 7.34], [-10.17, 1.4, 7.62], [-8.72, 0.86, 9.18], [-8.72, 3.02, 9.47], [-10.17, 2.51, 11.08], [-8.71, 0.9, 11.38], [-10.17, 0.39, 12.96], [-10.17, 2.57, 13.27], [-8.71, 2.06, 14.85], [-10.17, 0.45, 15.15], [-10.17, 3.74, 16.7], [-8.71, 2.11, 17.05], [-10.16, 1.62, 18.58], [-11.6, 0.0, 18.83], [-7.26, -0.84, 7.34], [-8.71, -2.39, 7.62], [-10.17, 4.65, 9.18], [-7.26, -0.77, 9.47], [-8.72, -1.28, 11.08], [-10.17, 4.69, 11.38], [-11.62, 4.18, 12.96], [-8.71, -1.22, 13.27], [-7.26, -1.72, 14.84], [-11.62, 4.23, 15.14], [-8.72, -0.05, 16.75], [-7.27, -1.67, 17.04], [-8.72, -2.18, 18.58], [-2.93, 7.57, 18.87], [-5.6, -1.6, 35.89], [-7.98, -1.6, 35.88], [-8.55, 2.21, 35.77], [-11.0, 4.15, 34.2], [-8.43, 4.02, 34.13], [-5.85, 4.11, 34.22], [-5.4, -1.57, 32.64], [-5.99, 2.21, 32.63], [-8.35, 2.17, 32.27], [-6.91, -1.6, 30.55], [-5.36, 4.46, 30.24], [-8.94, 3.72, 30.2], [-8.6, -2.23, 28.61], [-5.22, -0.96, 28.6], [-7.17, 4.11, 28.58], [-6.82, -1.84, 26.99], [-7.98, 1.2, 26.95], [-8.86, 3.47, 26.64], [-7.42, -0.3, 24.89], [-7.35, 3.44, 24.57], [-10.36, 3.46, 24.48], [-7.49, 1.56, 22.95], [-7.34, -2.15, 22.97], [-7.68, 5.4, 23.06], [-7.19, -0.29, 21.3], [-7.81, 3.54, 21.36], [-10.19, 3.47, 21.27], [-10.93, 2.19, 35.89], [-3.14, 5.98, 35.88], [-10.97, -1.58, 35.77], [-3.26, 4.15, 34.2], [-10.85, 0.23, 34.13], [-8.27, 0.32, 34.22], [-10.72, 2.22, 32.64], [-8.41, -1.58, 32.63], [-10.77, -1.62, 32.27], [-12.24, 2.19, 30.55], [-7.78, 0.67, 30.24], [-11.36, -0.07, 30.2], [-3.75, 5.35, 28.61], [-10.54, 2.83, 28.6], [-9.59, 0.32, 28.58], [-12.15, 1.94, 26.99], [-10.4, -2.59, 26.95], [-11.28, -0.32, 26.64], [-12.71, 3.48, 24.91], [-9.77, -0.36, 24.52], [-2.63, 3.48, 24.56], [-9.91, -2.27, 22.97], [-2.49, 5.34, 23.04], [-10.1, 1.48, 22.95], [-12.57, 3.42, 21.41], [-10.24, -0.37, 21.2], [-2.51, 3.44, 21.15], [-3.18, 2.19, 35.89], [-5.56, 2.19, 35.88], [-6.13, 6.0, 35.77], [-5.68, 0.36, 34.2], [-3.11, 0.23, 34.13], [-0.53, 0.32, 34.22], [-2.98, 2.22, 32.64], [-3.57, 6.0, 32.63], [-5.93, 5.96, 32.27], [-4.49, 2.19, 30.55], [-10.21, -3.12, 30.24], [-3.62, -0.07, 30.2], [-6.18, 1.56, 28.61], [-2.8, 2.83, 28.6], [-1.85, 0.32, 28.58], [-4.4, 1.94, 26.99], [-5.56, 4.99, 26.95], [-3.53, -0.32, 26.64], [-5.0, 3.47, 24.93], [-2.01, -0.34, 24.59], [-5.06, -0.31, 24.56], [-5.07, 5.32, 23.03], [-4.91, 1.56, 23.06], [-2.35, 1.6, 23.06], [-4.84, 3.44, 21.46], [-2.43, -0.3, 21.41], [-4.76, -0.33, 21.15]], "largest_force_eV_per_A": 0.052}, "run_times": ["structure search with the learned potential PET-MAD and D3 (193 atoms): 198 s on 16 vCPUs (Intel Xeon).", "r²SCAN+rVV10 relaxation of a slab in our DFT code, 3 runs (81 to 193 atoms): 91 to 590 s each on 16 vCPUs (AMD EPYC).", "r²SCAN+rVV10 single point of a slab in our DFT code (193 atoms): 421 s on 60 vCPUs (Intel Xeon).", "r²SCAN+rVV10 single point of a slab in our DFT code, 2 runs (81 to 112 atoms): 127 to 160 s each on 16 vCPUs (AMD EPYC)."]}